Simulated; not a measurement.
{"pair": "Be–Mo", "atomic_numbers": [4, 42], "series": ["Short-range repulsion between Be and another atom", "Short-range repulsion between Mo and another atom"], "about": "The energy of two neutral atoms as they're pushed together, over that of the separate atoms in the same method. It sets how an ion scatters and slows in plasma etching, sputtering and implantation. Each value is that of the lowest electronic state found with the nuclei at rest. A real collision can be too fast to stay in that state, and can eject electrons, and in a solid the neighbours change the last few eV.", "method": "All-electron calculations in PySCF, spin-unrestricted, with scalar relativity (spin-free X2C), Gaussian nuclei, density fitting and no spin–orbit coupling. The basis is Dyall's uncontracted all-electron triple-zeta one, to which we added even-tempered diffuse functions, and d and f functions in its gaps. It has no counterpoise correction. Of the functionals, r²SCAN is the main one, and only ωB97M-V has a term for dispersion.", "search": "At each distance r²SCAN searched the spins and the numbers of filled σ, π, δ and φ orbitals, in the like double-zeta basis, with real orbitals and the symmetry C2v. It moved one electron at a time, tried the neighbouring distances' configurations and orbitals, and tried opposite spins on the two atoms. The other methods ranked up to twelve of its configurations within 2 eV of its lowest, in that basis. Its own lowest few and each of theirs were then run in the triple-zeta basis, where each method gives its lowest. They all start from r²SCAN's orbitals, so they can miss a state that it puts higher or lacks, as where Hartree–Fock would part the two spins further, or slide into another of the same symmetry. No solution's stability was tested, so one may be a saddle point, and too high. For each free atom, up to eight within 2 eV were run in every method. A d-block atom was also run from every high-spin filling of its s and d orbitals, and of their hybrids. Under about 100 eV, Hartree–Fock then made a like search of its own for the pair, and gives the lower of its two results. MP2 and CCSD(T) weren't run on that search's states.", "correlated_methods": "CCSD(T) is unrestricted MP2 in the triple-zeta basis, plus the difference between CCSD(T) and MP2 in the double-zeta one, without its highest empty orbitals. For the pair it's the lowest over the configurations that are lowest in r²SCAN, ωB97M-V or MP2. A run with an amplitude over 0.6 has broken down, and isn't counted, for the pair or for an atom. CCSD(T) also needs the same Hartree–Fock determinant in both bases. So under 100 eV it isn't given where a jump in the difference between their MP2 correlation energies suggests otherwise, as at about 0.2% of points. MP2 and CCSD(T) correlate the outer 36 of the 46 electrons, and are given only at distances where a gap still lies between those and the rest. In MP2 tests of four heavy pairs that freeze shallow shells, that raised the repulsion by up to 4% at 20 to 110 eV, and by up to 16% at a few eV.", "formulas": "ZBL, Kr–C and Molière aren't calculations of this pair. They're the general screened Coulomb formulas that simulators of sputtering and implantation use, with the last two on Firsov's screening length, as in SDTrimSP's manual (Mutzke et al., report IPP 2019-02).", "numerical_checks": "A sample of 89 pairs was searched again, about twice as widely. Atoms with open d shells are the hardest to search, and there is one such atom in 39 of those pairs, and two in 14. Of the sample's 1845 distances, the second search was over 0.05 eV lower at 5 (at worst by 0.08 eV, for Mg–La at 2.2 Å, or 4% of its energy of 2.11 eV), and the first at 4 (at worst by 0.12 eV, for Br–Zr at 2 Å, or 7.1% of its energy of -1.67 eV). At 24 test geometries of 12 pairs, a much finer grid, exact integrals on the same density, and dropping fewer nearly dependent functions each moved r²SCAN's repulsion by at most 0.004 eV, and at most 0.7%.", "lab_check": "This sort of pair hasn't been checked against measurements, which we have only for pairs of noble gases. Pairs of noble gases missed our check against 26 curves of 14 pairs, which were fitted to the scattering of fast beams between 1954 and 1974, and mostly come from one review (Leonas, Sov. Phys. Usp. 15, 266 (1973)). At the middles of those curves, from 0.4 to 78 eV, r²SCAN's closest approach is off by a mean 5.4% (the mark was 5%, the signed mean is +3.7% and the worst 13%), CCSD(T)'s by 5.4% and the ZBL formula's by 9.7%. In its changes between pairs, of a mean 0.61 Å, r²SCAN is off by 21% (the mark was a third), with the right sign in 219 of the 222 over 0.1 Å.", "free_atoms_in_r²SCAN": {"Be": {"spin": 0, "highest_filled_level_eV": -5.75}, "Mo": {"spin": 6, "highest_filled_level_eV": -4.82}}, "energies_eV": [{"distance_Å": 0.1, "r²SCAN": 11418.1, "LDA": 11412.3, "PBE0": 11416.6, "ωB97M-V": 11418.0, "Hartree–Fock": 11422.9, "MP2": 11417.3, "CCSD(T)": 11418.2, "ZBL": 11653.7, "Kr–C": 11600.0, "Molière": 11085.1}, {"distance_Å": 0.125, "r²SCAN": 7864.8, "LDA": 7859.5, "PBE0": 7863.5, "ωB97M-V": 7864.6, "Hartree–Fock": 7869.2, "MP2": 7863.7, "CCSD(T)": 7864.6, "ZBL": 8074.6, "Kr–C": 8010.9, "Molière": 7669.2}, {"distance_Å": 0.15, "r²SCAN": 5683.9, "LDA": 5679.1, "PBE0": 5682.9, "ωB97M-V": 5683.7, "Hartree–Fock": 5688.2, "MP2": 5682.6, "CCSD(T)": 5683.5, "ZBL": 5873.3, "Kr–C": 5820.5, "Molière": 5581.2}, {"distance_Å": 0.2, "r²SCAN": 3319.6, "LDA": 3314.6, "PBE0": 3318.8, "ωB97M-V": 3319.5, "Hartree–Fock": 3324.6, "MP2": 3318.6, "CCSD(T)": 3319.6, "ZBL": 3413.5, "Kr–C": 3395.1, "Molière": 3275.7}, {"distance_Å": 0.25, "r²SCAN": 2157.3, "LDA": 2151.6, "PBE0": 2156.7, "ωB97M-V": 2157.6, "Hartree–Fock": 2164.1, "MP2": 2157.3, "CCSD(T)": 2158.4, "ZBL": 2152.5, "Kr–C": 2159.0, "Molière": 2111.6}, {"distance_Å": 0.3, "r²SCAN": 1471.6, "LDA": 1466.3, "PBE0": 1471.4, "ωB97M-V": 1472.0, "Hartree–Fock": 1478.8, "MP2": 1472.2, "CCSD(T)": 1473.2, "ZBL": 1433.3, "Kr–C": 1451.8, "Molière": 1451.2}, {"distance_Å": 0.35, "r²SCAN": 1020.5, "LDA": 1015.9, "PBE0": 1020.1, "ωB97M-V": 1020.4, "Hartree–Fock": 1026.1, "MP2": 1020.3, "CCSD(T)": 1021.0, "ZBL": 993.5, "Kr–C": 1015.3, "Molière": 1043.9}, {"distance_Å": 0.4, "r²SCAN": 720.8, "LDA": 716.8, "PBE0": 720.5, "ωB97M-V": 720.6, "Hartree–Fock": 725.5, "MP2": 720.4, "CCSD(T)": 720.9, "ZBL": 710.5, "Kr–C": 731.3, "Molière": 776.5}, {"distance_Å": 0.45, "r²SCAN": 520.7, "LDA": 517.0, "PBE0": 520.4, "ωB97M-V": 520.4, "Hartree–Fock": 524.9, "MP2": 520.0, "CCSD(T)": 520.6, "ZBL": 521.1, "Kr–C": 539.1, "Molière": 592.2}, {"distance_Å": 0.5, "r²SCAN": 384.8, "LDA": 381.3, "PBE0": 384.5, "ωB97M-V": 384.5, "Hartree–Fock": 388.8, "MP2": 384.2, "CCSD(T)": 384.7, "ZBL": 390.2, "Kr–C": 405.1, "Molière": 460.1}, {"distance_Å": 0.6, "r²SCAN": 223.1, "LDA": 219.8, "PBE0": 222.8, "ωB97M-V": 222.8, "Hartree–Fock": 226.9, "MP2": 222.7, "CCSD(T)": 223.2, "ZBL": 230.1, "Kr–C": 239.5, "Molière": 289.3}, {"distance_Å": 0.7, "r²SCAN": 135.9, "LDA": 132.8, "PBE0": 135.6, "ωB97M-V": 135.6, "Hartree–Fock": 139.7, "MP2": 135.7, "CCSD(T)": 136.2, "ZBL": 142.8, "Kr–C": 148.6, "Molière": 188.6}, {"distance_Å": 0.8, "r²SCAN": 83.9, "LDA": 80.95, "PBE0": 83.55, "ωB97M-V": 83.48, "Hartree–Fock": 87.44, "MP2": 83.69, "CCSD(T)": 84.16, "ZBL": 92.04, "Kr–C": 95.77, "Molière": 126.1}, {"distance_Å": 0.9, "r²SCAN": 51.74, "LDA": 49.02, "PBE0": 51.38, "ωB97M-V": 51.25, "Hartree–Fock": 55.05, "MP2": 51.53, "CCSD(T)": 51.95, "ZBL": 61.11, "Kr–C": 63.56, "Molière": 85.73}, {"distance_Å": 1.0, "r²SCAN": 32.11, "LDA": 29.62, "PBE0": 31.79, "ωB97M-V": 31.61, "Hartree–Fock": 35.28, "MP2": 31.95, "CCSD(T)": 32.29, "ZBL": 41.55, "Kr–C": 43.19, "Molière": 59.08}, {"distance_Å": 1.1, "r²SCAN": 20.37, "LDA": 18.1, "PBE0": 20.12, "ωB97M-V": 19.91, "Hartree–Fock": 23.46, "MP2": 20.3, "CCSD(T)": 20.55, "ZBL": 28.8, "Kr–C": 29.9, "Molière": 41.14}, {"distance_Å": 1.2, "r²SCAN": 13.45, "LDA": 11.42, "PBE0": 13.29, "ωB97M-V": 13.08, "Hartree–Fock": 16.47, "MP2": 13.46, "CCSD(T)": 13.65, "ZBL": 20.3, "Kr–C": 21.01, "Molière": 28.89}, {"distance_Å": 1.3, "r²SCAN": 9.195, "LDA": 7.541, "PBE0": 9.141, "ωB97M-V": 8.943, "Hartree–Fock": 11.92, "MP2": 9.385, "CCSD(T)": 9.356, "ZBL": 14.52, "Kr–C": 14.94, "Molière": 20.43}, {"distance_Å": 1.4, "r²SCAN": 6.184, "LDA": 4.756, "PBE0": 6.181, "ωB97M-V": 6.018, "Hartree–Fock": 8.865, "MP2": 6.409, "CCSD(T)": 6.345, "ZBL": 10.52, "Kr–C": 10.73, "Molière": 14.54}, {"distance_Å": 1.5, "r²SCAN": 4.175, "LDA": 2.896, "PBE0": 4.216, "ωB97M-V": 4.099, "Hartree–Fock": 6.546, "MP2": 4.524, "CCSD(T)": 4.367, "ZBL": 7.718, "Kr–C": 7.763, "Molière": 10.4}, {"distance_Å": 1.6, "r²SCAN": 2.721, "LDA": 1.585, "PBE0": 2.794, "ωB97M-V": 2.812, "Hartree–Fock": 4.912, "MP2": 3.147, "CCSD(T)": 3.052, "ZBL": 5.726, "Kr–C": 5.654, "Molière": 7.468}, {"distance_Å": 1.8, "r²SCAN": 0.849, "LDA": -0.115, "PBE0": 0.939, "ωB97M-V": 1.062, "Hartree–Fock": 2.752, "MP2": 1.331, "CCSD(T)": 1.242, "ZBL": 3.25, "Kr–C": 3.047, "Molière": 3.897}, {"distance_Å": 2.0, "r²SCAN": -0.21, "LDA": -0.831, "PBE0": -0.092, "ωB97M-V": 0.151, "Hartree–Fock": 1.22, "MP2": 0.014, "CCSD(T)": 0.098, "ZBL": 1.912, "Kr–C": 1.668, "Molière": 2.059}, {"distance_Å": 2.2, "r²SCAN": -0.807, "LDA": -1.306, "PBE0": -0.686, "ωB97M-V": -0.413, "Hartree–Fock": 0.41, "MP2": -0.506, "CCSD(T)": -0.465, "ZBL": 1.161, "Kr–C": 0.924, "Molière": 1.099}], "closest_approach": {"about": "The turning point of a head-on collision with that energy in the centre-of-mass frame, by interpolating each method's energies.", "values": [{"energy_eV": 1, "distance_Å": {"r²SCAN": 1.779, "LDA": 1.654, "PBE0": 1.791, "ωB97M-V": 1.81, "Hartree–Fock": 2.041, "MP2": 1.841, "CCSD(T)": 1.834, "ZBL": 2.262, "Kr–C": 2.173, "Molière": 2.23}, "formulas'_errors_in_%_of_r²SCAN's_distance": {"ZBL": 27.2, "Kr–C": 22.2, "Molière": 25.4}, "of_the_methods_but_Hartree–Fock": {"spread_in_%_of_r²SCAN's_distance": 10.5, "against_ZBL": "all stop the atoms closer together"}}, {"energy_eV": 3, "distance_Å": {"r²SCAN": 1.578, "LDA": 1.493, "PBE0": 1.584, "ωB97M-V": 1.584, "Hartree–Fock": 1.773, "MP2": 1.613, "CCSD(T)": 1.604, "ZBL": 1.829, "Kr–C": 1.805, "Molière": 1.882}, "formulas'_errors_in_%_of_r²SCAN's_distance": {"ZBL": 15.9, "Kr–C": 14.4, "Molière": 19.2}, "of_the_methods_but_Hartree–Fock": {"spread_in_%_of_r²SCAN's_distance": 7.6, "against_ZBL": "all stop the atoms closer together"}}, {"energy_eV": 10, "distance_Å": {"r²SCAN": 1.278, "LDA": 1.232, "PBE0": 1.276, "ωB97M-V": 1.271, "Hartree–Fock": 1.359, "MP2": 1.283, "CCSD(T)": 1.282, "ZBL": 1.416, "Kr–C": 1.421, "Molière": 1.512}, "formulas'_errors_in_%_of_r²SCAN's_distance": {"ZBL": 10.8, "Kr–C": 11.2, "Molière": 18.3}, "of_the_methods_but_Hartree–Fock": {"spread_in_%_of_r²SCAN's_distance": 4.0, "against_ZBL": "all stop the atoms closer together"}}, {"energy_eV": 30, "distance_Å": {"r²SCAN": 1.015, "LDA": 0.997, "PBE0": 1.012, "ωB97M-V": 1.011, "Hartree–Fock": 1.038, "MP2": 1.014, "CCSD(T)": 1.016, "ZBL": 1.089, "Kr–C": 1.099, "Molière": 1.189}, "formulas'_errors_in_%_of_r²SCAN's_distance": {"ZBL": 7.3, "Kr–C": 8.3, "Molière": 17.2}, "of_the_methods_but_Hartree–Fock": {"spread_in_%_of_r²SCAN's_distance": 1.8, "against_ZBL": "all stop the atoms closer together"}}, {"energy_eV": 100, "distance_Å": {"r²SCAN": 0.764, "LDA": 0.757, "PBE0": 0.763, "ωB97M-V": 0.763, "Hartree–Fock": 0.771, "MP2": 0.763, "CCSD(T)": 0.764, "ZBL": 0.781, "Kr–C": 0.79, "Molière": 0.86}, "formulas'_errors_in_%_of_r²SCAN's_distance": {"ZBL": 2.2, "Kr–C": 3.4, "Molière": 12.6}, "of_the_methods_but_Hartree–Fock": {"spread_in_%_of_r²SCAN's_distance": 0.9, "against_ZBL": "all stop the atoms closer together"}}, {"energy_eV": 300, "distance_Å": {"r²SCAN": 0.544, "LDA": 0.542, "PBE0": 0.544, "ωB97M-V": 0.544, "Hartree–Fock": 0.547, "MP2": 0.544, "CCSD(T)": 0.544, "ZBL": 0.548, "Kr–C": 0.556, "Molière": 0.592}, "formulas'_errors_in_%_of_r²SCAN's_distance": {"ZBL": 0.8, "Kr–C": 2.2, "Molière": 8.8}, "of_the_methods_but_Hartree–Fock": {"spread_in_%_of_r²SCAN's_distance": 0.4, "against_ZBL": "all stop the atoms closer together"}}, {"energy_eV": 1000, "distance_Å": {"r²SCAN": 0.3529, "LDA": 0.3522, "PBE0": 0.3528, "ωB97M-V": 0.3528, "Hartree–Fock": 0.3536, "MP2": 0.3528, "CCSD(T)": 0.3529, "ZBL": 0.3491, "Kr–C": 0.3522, "Molière": 0.357}, "formulas'_errors_in_%_of_r²SCAN's_distance": {"ZBL": -1.1, "Kr–C": -0.2, "Molière": 1.2}, "of_the_methods_but_Hartree–Fock": {"spread_in_%_of_r²SCAN's_distance": 0.2, "against_ZBL": "all stop the atoms farther apart"}}, {"energy_eV": 3000, "distance_Å": {"r²SCAN": 0.211, "LDA": 0.2108, "PBE0": 0.2109, "ωB97M-V": 0.211, "Hartree–Fock": 0.2112, "MP2": 0.2109, "CCSD(T)": 0.211, "ZBL": 0.2133, "Kr–C": 0.2129, "Molière": 0.2093}, "formulas'_errors_in_%_of_r²SCAN's_distance": {"ZBL": 1.1, "Kr–C": 0.9, "Molière": -0.8}, "of_the_methods_but_Hartree–Fock": {"spread_in_%_of_r²SCAN's_distance": 0.1, "against_ZBL": "all stop the atoms closer together"}}]}, "momentum_transfer_cross_section": {"about": "The classical scattering integral of 1 − cos θ over the impact area, at that energy in the centre-of-mass frame, by our own quadrature. A calculated curve counts only where it's positive, so the pair's attraction is left out. The nuclear stopping is the energy that the moving atom loses to one at rest, integrated over the impact area, and so is that area times half its loss in a head-on collision. It's for the elements' mean masses, and leaves out electronic stopping.", "values": [{"energy_eV": 100, "area_Å²": {"r²SCAN": 2.21, "LDA": 2.17, "PBE0": 2.2, "ωB97M-V": 2.2, "Hartree–Fock": 2.26, "MP2": 2.2, "CCSD(T)": 2.21, "ZBL": 2.38, "Kr–C": 2.44, "Molière": 2.89}, "formulas'_errors_in_%_of_r²SCAN's_area": {"ZBL": 7.7, "Kr–C": 10.3, "Molière": 30.9}, "nuclear_stopping": {"Be on Mo": {"energy_in_the_laboratory_eV": 109, "eV_Å²": {"r²SCAN": 37.9, "ZBL": 40.8}}, "Mo on Be": {"energy_in_the_laboratory_eV": 1165, "eV_Å²": {"r²SCAN": 404.0, "ZBL": 435.0}}}}, {"energy_eV": 300, "area_Å²": {"r²SCAN": 1.2, "LDA": 1.19, "PBE0": 1.2, "ωB97M-V": 1.2, "Hartree–Fock": 1.21, "MP2": 1.2, "CCSD(T)": 1.2, "ZBL": 1.23, "Kr–C": 1.26, "Molière": 1.47}, "formulas'_errors_in_%_of_r²SCAN's_area": {"ZBL": 2.1, "Kr–C": 4.9, "Molière": 22.3}, "nuclear_stopping": {"Be on Mo": {"energy_in_the_laboratory_eV": 328, "eV_Å²": {"r²SCAN": 61.8, "ZBL": 63.2}}, "Mo on Be": {"energy_in_the_laboratory_eV": 3494, "eV_Å²": {"r²SCAN": 658.0, "ZBL": 672.0}}}}, {"energy_eV": 1000, "area_Å²": {"r²SCAN": 0.532, "LDA": 0.53, "PBE0": 0.532, "ωB97M-V": 0.532, "Hartree–Fock": 0.534, "MP2": 0.531, "CCSD(T)": 0.532, "ZBL": 0.528, "Kr–C": 0.541, "Molière": 0.583}, "formulas'_errors_in_%_of_r²SCAN's_area": {"ZBL": -0.7, "Kr–C": 1.7, "Molière": 9.7}, "nuclear_stopping": {"Be on Mo": {"energy_in_the_laboratory_eV": 1094, "eV_Å²": {"r²SCAN": 91.3, "ZBL": 90.7}}, "Mo on Be": {"energy_in_the_laboratory_eV": 11647, "eV_Å²": {"r²SCAN": 972.0, "ZBL": 965.0}}}}, {"energy_eV": 3000, "area_Å²": {"r²SCAN": 0.216, "LDA": 0.216, "PBE0": 0.216, "ωB97M-V": 0.216, "Hartree–Fock": 0.217, "MP2": 0.216, "CCSD(T)": 0.216, "ZBL": 0.214, "Kr–C": 0.216, "Molière": 0.216}, "formulas'_errors_in_%_of_r²SCAN's_area": {"ZBL": -1.0, "Kr–C": -0.1, "Molière": -0.3}, "nuclear_stopping": {"Be on Mo": {"energy_in_the_laboratory_eV": 3282, "eV_Å²": {"r²SCAN": 111.0, "ZBL": 110.0}}, "Mo on Be": {"energy_in_the_laboratory_eV": 34940, "eV_Å²": {"r²SCAN": 1190.0, "ZBL": 1170.0}}}}]}, "electronic_states": {"about": "In r²SCAN. The screening is the energy as a share of the bare nuclei's repulsion. The spin is the excess of electrons with one spin over those with the other, or 2S. Where S² is well over S(S + 1), the determinant mixes several spin states, and its spin needn't be the true ground state's. Other methods' spins are given where their lowest configuration's differs. A dipole is positive if the second atom's end is. The next configuration's energy is over the lowest's, and is given only where one that was run lies within 1 eV. It has to differ in its numbers of σ, π, δ or φ electrons, or of doubly filled orbitals.", "values": [{"distance_Å": 0.1, "screening": 0.472, "electrons": "19 σ, 20 π, 7 δ", "spin": 2, "S²": 2.0, "highest_filled_level_eV": -4.45, "dipole_D": 0.87, "next_configuration_eV": 0.58, "starts_tried": 16}, {"distance_Å": 0.125, "screening": 0.406, "electrons": "19 σ, 20 π, 7 δ", "spin": 2, "S²": 2.0, "highest_filled_level_eV": -4.52, "dipole_D": 0.83, "next_configuration_eV": 0.73, "starts_tried": 14}, {"distance_Å": 0.15, "screening": 0.352, "electrons": "19 σ, 20 π, 7 δ", "spin": 2, "S²": 2.0, "highest_filled_level_eV": -4.58, "dipole_D": 0.8, "next_configuration_eV": 0.76, "starts_tried": 13}, {"distance_Å": 0.2, "screening": 0.274, "electrons": "19 σ, 20 π, 7 δ", "spin": 2, "S²": 2.0, "highest_filled_level_eV": -4.69, "dipole_D": 0.81, "next_configuration_eV": 0.45, "starts_tried": 13}, {"distance_Å": 0.25, "screening": 0.223, "electrons": "19 σ, 20 π, 7 δ", "spin": 2, "S²": 2.0, "highest_filled_level_eV": -4.71, "dipole_D": 0.9, "starts_tried": 13}, {"distance_Å": 0.3, "screening": 0.182, "electrons": "19 σ, 20 π, 7 δ", "spin": 2, "S²": 2.0, "highest_filled_level_eV": -3.73, "dipole_D": 0.89, "next_configuration_eV": 0.66, "starts_tried": 19}, {"distance_Å": 0.35, "screening": 0.148, "electrons": "20 σ, 20 π, 6 δ", "spin": 2, "S²": 2.01, "highest_filled_level_eV": -4.58, "dipole_D": 1.49, "next_configuration_eV": 0.19, "starts_tried": 17}, {"distance_Å": 0.4, "screening": 0.119, "electrons": "20 σ, 20 π, 6 δ", "spin": 2, "S²": 2.01, "highest_filled_level_eV": -4.67, "dipole_D": 1.71, "next_configuration_eV": 0.85, "starts_tried": 17}, {"distance_Å": 0.45, "screening": 0.0969, "electrons": "20 σ, 20 π, 6 δ", "spin": 2, "S²": 2.01, "highest_filled_level_eV": -4.86, "dipole_D": 2.02, "next_configuration_eV": 0.94, "starts_tried": 17}, {"distance_Å": 0.5, "screening": 0.0795, "electrons": "20 σ, 20 π, 6 δ", "spin": 2, "S²": 2.01, "highest_filled_level_eV": -4.91, "dipole_D": 2.35, "next_configuration_eV": 0.9, "starts_tried": 18}, {"distance_Å": 0.6, "screening": 0.0553, "electrons": "20 σ, 20 π, 6 δ", "spin": 2, "S²": 2.02, "highest_filled_level_eV": -4.41, "dipole_D": 2.95, "next_configuration_eV": 0.86, "starts_tried": 19}, {"distance_Å": 0.7, "screening": 0.0393, "electrons": "20 σ, 20 π, 6 δ", "spin": 2, "S²": 2.02, "highest_filled_level_eV": -4.21, "dipole_D": 3.35, "next_configuration_eV": 0.83, "starts_tried": 15}, {"distance_Å": 0.8, "screening": 0.0277, "electrons": "20 σ, 20 π, 6 δ", "spin": 2, "S²": 2.03, "highest_filled_level_eV": -4.16, "dipole_D": 3.55, "next_configuration_eV": 0.83, "starts_tried": 17}, {"distance_Å": 0.9, "screening": 0.0192, "electrons": "20 σ, 20 π, 6 δ", "spin": 2, "S²": 2.05, "highest_filled_level_eV": -4.19, "dipole_D": 3.61, "next_configuration_eV": 0.84, "starts_tried": 18}, {"distance_Å": 1.0, "screening": 0.0133, "electrons": "20 σ, 20 π, 6 δ", "spin": 2, "S²": 2.08, "highest_filled_level_eV": -4.25, "dipole_D": 3.62, "next_configuration_eV": 0.88, "starts_tried": 18}, {"distance_Å": 1.1, "screening": 0.00926, "electrons": "20 σ, 20 π, 6 δ", "spin": 2, "S²": 2.15, "highest_filled_level_eV": -4.33, "dipole_D": 3.62, "next_configuration_eV": 0.94, "starts_tried": 17}, {"distance_Å": 1.2, "screening": 0.00667, "electrons": "20 σ, 20 π, 6 δ", "spin": 2, "S²": 2.32, "highest_filled_level_eV": -4.38, "dipole_D": 3.62, "next_configuration_eV": 0.47, "starts_tried": 17}, {"distance_Å": 1.3, "screening": 0.00494, "electrons": "21 σ, 20 π, 5 δ", "spin": 2, "S²": 2.14, "highest_filled_level_eV": -5.04, "dipole_D": 1.83, "next_configuration_eV": 0.12, "starts_tried": 20}, {"distance_Å": 1.4, "screening": 0.00358, "electrons": "21 σ, 20 π, 5 δ", "spin": 2, "S²": 2.17, "highest_filled_level_eV": -5.17, "dipole_D": 2.14, "spin_in_other_methods": {"Hartree–Fock": 4}, "next_configuration_eV": 0.33, "starts_tried": 20}, {"distance_Å": 1.5, "screening": 0.00259, "electrons": "21 σ, 20 π, 5 δ", "spin": 2, "S²": 2.17, "highest_filled_level_eV": -5.2, "dipole_D": 2.16, "spin_in_other_methods": {"Hartree–Fock": 4}, "next_configuration_eV": 0.18, "starts_tried": 21}, {"distance_Å": 1.6, "screening": 0.0018, "electrons": "21 σ, 19 π, 6 δ", "spin": 4, "S²": 6.24, "highest_filled_level_eV": -4.61, "dipole_D": 2.48, "spin_in_other_methods": {"LDA": 2, "ωB97M-V": 2}, "next_configuration_eV": 0.1, "starts_tried": 20}, {"distance_Å": 1.8, "screening": 0.000632, "electrons": "21 σ, 19 π, 6 δ", "spin": 4, "S²": 6.3, "highest_filled_level_eV": -3.91, "dipole_D": 2.04, "spin_in_other_methods": {"Hartree–Fock": 6, "MP2": 6}, "next_configuration_eV": 0.23, "starts_tried": 22}, {"distance_Å": 2.0, "screening": -0.000174, "electrons": "22 σ, 18 π, 6 δ", "spin": 6, "S²": 12.02, "highest_filled_level_eV": -4.11, "dipole_D": 1.43, "next_configuration_eV": 0.32, "starts_tried": 22}, {"distance_Å": 2.2, "screening": -0.000734, "electrons": "22 σ, 18 π, 6 δ", "spin": 6, "S²": 12.03, "highest_filled_level_eV": -4.24, "dipole_D": 1.5, "next_configuration_eV": 0.76, "starts_tried": 19}]}, "convergence_with_the_basis": [{"distance_Å": 0.2, "r²SCAN_eV": {"double_zeta": 3331.5, "triple_zeta": 3319.6, "quadruple_zeta": 3318.6}, "triple_over_quadruple_in_%": 0.0}, {"distance_Å": 0.5, "r²SCAN_eV": {"double_zeta": 385.9, "triple_zeta": 384.8, "quadruple_zeta": 384.6}, "triple_over_quadruple_in_%": 0.0}, {"distance_Å": 1.0, "r²SCAN_eV": {"double_zeta": 32.5, "triple_zeta": 32.11, "quadruple_zeta": 32.02}, "triple_over_quadruple_in_%": 0.3}, {"distance_Å": 1.6, "r²SCAN_eV": {"double_zeta": 2.831, "triple_zeta": 2.721, "quadruple_zeta": 2.701}, "triple_over_quadruple_in_%": 0.7}], "against_VASP": {"about": "How close VASP's PAW files can come. These are other runs than those above: r²SCAN without spin and with Fermi smearing of 0.3 eV, for the pair and its atoms, so that both codes treat spin and occupations alike. The values are free energies. VASP had its PBE-made files, a cubic box of 11 Å and the stated cutoff. Its error is against PySCF with all electrons, and includes those of its frozen cores, its overlapping spheres, its cutoff and its box, and that of PySCF's basis. The box's reached 3.5% in tests with Cs, at 3 eV. VASP's error is given as a percentage only where the all-electron repulsion is over 3 eV. A null is a run that didn't converge or finish, as VASP's may not where its spheres overlap far.", "values": [{"distance_Å": 0.6, "all_electrons_eV": 219.8, "VASP_eV": {"Be and Mo at 400 eV": 88.88, "Be_sv and Mo_pv at 400 eV": 268.3, "Be_sv_GW and Mo_sv_GW at 900 eV": 250.1}, "error_in_%": {"Be and Mo at 400 eV": -59.6, "Be_sv and Mo_pv at 400 eV": 22.1, "Be_sv_GW and Mo_sv_GW at 900 eV": 13.8}}, {"distance_Å": 0.7, "all_electrons_eV": 132.6, "VASP_eV": {"Be and Mo at 400 eV": 59.35, "Be_sv and Mo_pv at 400 eV": 156.7, "Be_sv_GW and Mo_sv_GW at 900 eV": 142.7}, "error_in_%": {"Be and Mo at 400 eV": -55.3, "Be_sv and Mo_pv at 400 eV": 18.1, "Be_sv_GW and Mo_sv_GW at 900 eV": 7.6}}, {"distance_Å": 0.8, "all_electrons_eV": 80.58, "VASP_eV": {"Be and Mo at 400 eV": 39.55, "Be_sv and Mo_pv at 400 eV": 87.29, "Be_sv_GW and Mo_sv_GW at 900 eV": 83.85}, "error_in_%": {"Be and Mo at 400 eV": -50.9, "Be_sv and Mo_pv at 400 eV": 8.3, "Be_sv_GW and Mo_sv_GW at 900 eV": 4.1}}, {"distance_Å": 0.9, "all_electrons_eV": 48.43, "VASP_eV": {"Be and Mo at 400 eV": 26.07, "Be_sv and Mo_pv at 400 eV": 46.34, "Be_sv_GW and Mo_sv_GW at 900 eV": 49.9}, "error_in_%": {"Be and Mo at 400 eV": -46.2, "Be_sv and Mo_pv at 400 eV": -4.3, "Be_sv_GW and Mo_sv_GW at 900 eV": 3.0}}, {"distance_Å": 1.0, "all_electrons_eV": 28.82, "VASP_eV": {"Be and Mo at 400 eV": 17.11, "Be_sv and Mo_pv at 400 eV": 24.26, "Be_sv_GW and Mo_sv_GW at 900 eV": 29.59}, "error_in_%": {"Be and Mo at 400 eV": -40.6, "Be_sv and Mo_pv at 400 eV": -15.8, "Be_sv_GW and Mo_sv_GW at 900 eV": 2.7}}, {"distance_Å": 1.1, "all_electrons_eV": 17.11, "VASP_eV": {"Be and Mo at 400 eV": 11.24, "Be_sv and Mo_pv at 400 eV": 13.41, "Be_sv_GW and Mo_sv_GW at 900 eV": 17.51}, "error_in_%": {"Be and Mo at 400 eV": -34.3, "Be_sv and Mo_pv at 400 eV": -21.6, "Be_sv_GW and Mo_sv_GW at 900 eV": 2.3}}, {"distance_Å": 1.2, "all_electrons_eV": 10.19, "VASP_eV": {"Be and Mo at 400 eV": 7.381, "Be_sv and Mo_pv at 400 eV": 8.279, "Be_sv_GW and Mo_sv_GW at 900 eV": 10.44}, "error_in_%": {"Be and Mo at 400 eV": -27.6, "Be_sv and Mo_pv at 400 eV": -18.7, "Be_sv_GW and Mo_sv_GW at 900 eV": 2.4}}, {"distance_Å": 1.3, "all_electrons_eV": 5.931, "VASP_eV": {"Be and Mo at 400 eV": 4.694, "Be_sv and Mo_pv at 400 eV": 5.454, "Be_sv_GW and Mo_sv_GW at 900 eV": 6.108}, "error_in_%": {"Be and Mo at 400 eV": -20.9, "Be_sv and Mo_pv at 400 eV": -8.0, "Be_sv_GW and Mo_sv_GW at 900 eV": 3.0}}, {"distance_Å": 1.4, "all_electrons_eV": 3.086, "VASP_eV": {"Be and Mo at 400 eV": 2.625, "Be_sv and Mo_pv at 400 eV": 3.313, "Be_sv_GW and Mo_sv_GW at 900 eV": 3.201}, "error_in_%": {"Be and Mo at 400 eV": -14.9, "Be_sv and Mo_pv at 400 eV": 7.4, "Be_sv_GW and Mo_sv_GW at 900 eV": 3.7}}, {"distance_Å": 1.5, "all_electrons_eV": 1.048, "VASP_eV": {"Be and Mo at 400 eV": 0.931, "Be_sv and Mo_pv at 400 eV": 1.403, "Be_sv_GW and Mo_sv_GW at 900 eV": 1.119}}, {"distance_Å": 1.6, "all_electrons_eV": -0.38, "VASP_eV": {"Be and Mo at 400 eV": -0.361, "Be_sv and Mo_pv at 400 eV": -0.135, "Be_sv_GW and Mo_sv_GW at 900 eV": -0.336}}, {"distance_Å": 1.8, "all_electrons_eV": -1.899, "VASP_eV": {"Be and Mo at 400 eV": -1.833, "Be_sv and Mo_pv at 400 eV": -1.84, "Be_sv_GW and Mo_sv_GW at 900 eV": -1.875}}]}, "run_times": ["a free atom's levels in PySCF, in r²SCAN and then Hartree–Fock, to choose its frozen core, 2 runs (1 atoms): 2 to 10 s each on 16 vCPUs (AMD EPYC).", "all-electron runs of a free atom in PySCF: a search of its configurations in r²SCAN, and then LDA, PBE0, ωB97M-V, Hartree–Fock, MP2 and CCSD(T), 2 runs (1 atoms): 8 to 337 s each on 16 vCPUs (AMD EPYC).", "all-electron runs of the pair at each distance in PySCF: a search of its configurations in r²SCAN, and then LDA, PBE0, ωB97M-V, Hartree–Fock, MP2 and CCSD(T) (2 atoms): 3,980 s on 32 vCPUs (Intel Xeon).", "a search of the pair's configurations, in all-electron Hartree–Fock in PySCF (2 atoms): 714 s on 16 vCPUs (AMD EPYC).", "all-electron runs of a free atom in PySCF, from each high-spin filling of its s and d orbitals: r²SCAN, LDA, PBE0, ωB97M-V, Hartree–Fock, MP2 and CCSD(T) (1 atoms): 201 s on 16 vCPUs (AMD EPYC).", "all-electron r²SCAN single points without spin in PySCF, of the pair and its atoms (2 atoms): 72 s on 16 vCPUs (Intel Xeon)."]}